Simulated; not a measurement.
{"formula": "PrAsS", "space_group": "Pnma", "property": "electric field gradients and quadrupole couplings", "method": {"name": "r²SCAN", "program": "our DFT code", "known_error": "These runs use's own PAW data, which differ from the ground state's."}, "notes": ["The gradients are for atoms at rest. Vzz is the tensor's principal value of largest size. A coupling is the size of eQVzz/h, for the isotope's tabulated quadrupole moment Q (Stone, IAEA, INDC(NDS)-0833, 2021).", "In our tests on five metals of lanthanides with 4f in the core, each relaxed in both codes, our DFT code's and VASP's gradients at atoms other than the lanthanide and Pt differed by up to a quarter, and small ones and their asymmetries by more.", "Any hyperfine field from the 4f moments of Pr is left out.", "The remaining notes are on the crystal's structure and ground state.", "Pr is calculated as trivalent, with its 4f electrons held in the core, so their moment and levels are left out. Its PAW file is pslibrary's, regenerated with an added f projector that was set by agreement with VASP."], "caution": "Some of these results are doubtful; see the notes after them.", "values": {"sites": {"Pr": {"Vzz_1e21_V_per_m2": null}, "As": {"Vzz_1e21_V_per_m2": -31.2, "asymmetry": 0.26, "Vzz_axis": "along a", "isotope": "75As", "quadrupole_coupling_size_MHz": 235, "highest_NQR_line_MHz": 119}, "S": {"Vzz_1e21_V_per_m2": -2.35, "asymmetry": 0.29, "isotope": "33S", "quadrupole_coupling_size_MHz": 3.94, "highest_NQR_line_MHz": 2.0}}}, "structure": {"cell": {"a": 17.693, "b": 3.935, "c": 4.015}, "sites": [["Pr", "4c", 0.1454, 0.25, 0.2298], ["As", "4c", 0.002, 0.25, 0.7038], ["S", "4c", 0.3132, 0.25, 0.2326]], "relaxed_in": "r²SCAN", "starting_structure": "a calculated one from the Materials Project"}, "ground_state": {"method": "r²SCAN", "program": "our DFT code", "energy_above_hull_meV_per_atom": 0, "magnetic_order_without_4f_moments": "none"}, "notes_on_the_results": {"notes": ["In 10²¹ V/m², Vzz comes out as +3.66 (asymmetry 0.66) at Pr. That isn't given as a value, since the 4f electrons are frozen as a round shell, which leaves out their own gradient.", "By Löwdin's projections in our DFT code, As's p orbital along the axis of Vzz holds 1.46 electrons, and the two across it 1.00 each on average. These counts move charge from anions to cations, so they compare only between sites with like neighbours, and to about 0.03 electron. In our tests such counts followed large changes of a gradient, but not always those of about 10%.", "At S, a coarser mesh of k-points may change the gradient by up to a quarter, or by 0.04 × 10²¹ V/m² where it is small.", "The remaining notes are on the crystal's structure and ground state.", "Learned potentials relaxed some other structures of this formula and put them higher, and DFT didn't calculate them, so one may still be lower.", "The ground state's bands, in r²SCAN, touch or overlap only slightly, and that functional can close a real gap."]}, "run_times": {"this_property": ["Our DFT code, r²SCAN single point with electric field gradients (12 atoms, 672 k-points): 48 s on 4 vCPUs (Intel Xeon).", "Our DFT code, r²SCAN single point with electric field gradients on a coarser k-mesh as a check (12 atoms, 324 k-points): 30 s on 4 vCPUs (Intel Xeon).", "Our DFT code, r²SCAN single point (12 atoms, 160 k-points): 23 s on 4 vCPUs (AMD EPYC).", "Together these used 6.7 vCPU-minutes."]}}